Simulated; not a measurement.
{"formula": "Mg2HgS3", "space_group": "Fdd2", "property": "point defect", "of": {"defect": "Mg vacancy", "site": ["Mg", "8a", 0, 0, 0]}, "method": {"name": "HSE06 supercell at one k-point, with the atoms held where r²SCAN left them after a search in PBEsol, and corrected for its size", "program": "VASP 6.6.1, with our DFT code for the band gap and the permittivities, and pydefect 0.10.1 for the correction"}, "notes": ["At a charge of 0 or above, the vacancy's holes can bond the anions around it in many ways. So further starting structures brought those anions together, or moved one towards the empty site. The most promising new structures, if any, were also relaxed in r²SCAN, and count where it finds them clearly lower. A still lower one isn't ruled out.", "Only the nearest neighbours are listed, so longer bonds may be left out.", "The remaining notes are on the crystal's structure and ground state.", "The gap in r²SCAN is typically 20 to 30% too narrow, by our tests."], "caution": "Some of these results are doubtful; see the notes after them.", "structure": {"cell": {"a": 8.116, "b": 24.353, "c": 11.504}, "sites": [["Mg", "8a", 0, 0, 0], ["Mg", "8a", 0, 0, 0.4986], ["Mg", "16b", 0.0015, 0.1657, 0.4978], ["Hg", "16b", 0.0004, 0.3312, 0.4989], ["S", "16b", 0, 0.2455, 0.3684], ["S", "16b", 0.0102, 0.0811, 0.875], ["S", "16b", 0.0092, 0.4173, 0.8775]], "relaxed_in": "r²SCAN", "starting_structure": "a calculated one from the Alexandria database"}, "values": {"host_band_gap_eV": 2.75, "stable_charges": [4, 2, 0, -2], "transition_levels": [{"charges": "+4/+2", "above_valence_band_eV": 0.56, "below_conduction_band_eV": 2.19}, {"charges": "+2/0", "above_valence_band_eV": 1.09, "below_conduction_band_eV": 1.66}, {"charges": "0/-2", "above_valence_band_eV": 1.55, "below_conduction_band_eV": 1.19}]}, "ground_state": {"method": "r²SCAN", "program": "our DFT code", "energy_above_hull_meV_per_atom": 34, "magnetic_order": "none"}, "notes_on_the_results": {"notes": ["Charges from +4 to −2 were calculated, in a supercell of 72 atoms whose images lie 11.5 Å apart. There, at one mean-value k-point, away from Γ, VASP relaxed 52 defect structures with PBEsol, and then, with r²SCAN, the best at each charge that the defect held. A relaxation stops, often at its first step in the second functional, once it is predicted to gain under 4 meV more in the first or 8 meV in the second, and that gain is counted. One that runs out of steps may have up to 50 meV left. The size correction (after Kumagai and Oba) uses a static permittivity of 9.1 to 9.9 by axis. Of three sites it is on the one that is lowest at a charge of −2, by 0.04 and 0.06 eV in PBEsol. Its other charges were started only there, and on another site its levels may differ.", "VASP then ran HSE06 on eight of the defect's structures and on the perfect cell, with the atoms held. Those are the states that were stable in r²SCAN or might become so, and the hybrid hasn't tested any other charge. The valence-band top is the perfect cell's highest level, moved by r²SCAN's step from its k-point to the true top, and the gap of 2.7 eV is HSE06's by our DFT code. These values leave out spin–orbit coupling, which hardly changes the ground state's gap.", "As the Fermi level rises through the gap, the defect's charge goes from +4 to +2, then 0, then −2. (+4/+2) lies 0.56 eV above the valence-band top and 2.19 eV below the conduction-band bottom. It takes more than one electron at once (negative U), and there the charge +3 lies 0.33 eV higher. (+2/0) lies 1.09 eV above the valence-band top and 1.66 eV below the conduction-band bottom. It takes more than one electron at once (negative U), and there the charge +1 lies 0.32 eV higher. (0/−2) lies 1.55 eV above the valence-band top and 1.19 eV below the conduction-band bottom. It takes more than one electron at once (negative U), and there the charge −1 lies 0.52 eV higher.", "Counting from the valence-band top, the study from r²SCAN's energies, in the same gap, has (+4/+2) at 0.47 eV; (+2/0) at 1.02 eV; (0/−2) at 1.45 eV.", "At a charge of −2, its 4 nearest S (at first 2.44 Å away) move about 0.1 Å inwards. At a charge of 0, its 4 nearest S (at first 2.44 Å away) move by 0.1 to 0.6 Å inwards, and two S have formed a bond of 2.09 Å. At a charge of +2, one S atom nearby moves 2.3 Å, into the empty site, and then has 2 S at 2.08 to 2.11 Å. At a charge of +4, one S atom nearby moves 2.2 Å, into the empty site, and then has 2 S at 1.99 to 2.12 Å, while one other S atom moves 2.0 Å towards the site, and 4 atoms have between them formed 3 S–S bonds of 1.99 to 2.12 Å.", "HSE06 often makes so wide a gap too narrow, by a few tenths of an eV or, in the widest, by over 2 eV, so levels may lie further from one edge or both than is given, and one just inside the true gap may be missed."], "on_the_method": {"known_error": "This sort of defect wasn't checked systematically, but donors' levels deeper than 0.1 eV were 0.3 eV from measured ones on average, and anion vacancies' 0.5 eV."}}, "run_times": {"this_property": ["Our DFT code, r²SCAN single point (24 atoms, 25 k-points): 18 s on 4 vCPUs (AMD EPYC).", "Our DFT code, HSE06 single point (24 atoms, 25 k-points): 1.7 min on 32 vCPUs (AMD EPYC).", "Our DFT code, r²SCAN single point with band energies (24 atoms, 32 k-points, bands at 4 k-points): 32 s on 4 vCPUs (AMD EPYC).", "Our DFT code, r²SCAN DFPT Γ-point phonons, permittivity and Born charges with their ground state (24 atoms, 32 k-points, further k-points of its own for the field's response): 3.4 min on 16 vCPUs (AMD EPYC).", "pydefect, finite-size charge corrections, 65 runs: 2 to 5 s each on 4 vCPUs, summing to 3.0 min.", "Its runs, timed or not, include those on the perfect crystal, and the semilocal search for the defect's structures."]}}